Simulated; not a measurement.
{"formula": "CrV3Se8", "space_group": "R-3m", "property": "band gap", "method": {"name": "HSE06, without phonons or spin–orbit coupling", "program": "dft", "known_error": "In our tests HSE06 left no gap in two magnets that are measured to have one of about 1 eV or more."}, "notes": ["The calculation keeps the crystal's symmetry, so it could miss a gap that needs orbitals or charges to order, or atoms to pair.", "The remaining notes are on the crystal's structure and ground state.", "Without a U, r²SCAN+rVV10 can turn an insulating sulfide or selenide with moments into a metal, as r²SCAN did GaV₄S₈ in our tests, though most such metals had no gap in HSE06 either.", "r²SCAN+rVV10 can give a metal moments that are too large, or that the real one lacks, and can choose the wrong order."], "caution": "The crystal's structure or ground state is in some doubt; see the notes after the results.", "values": {"band_gap_eV": 0.0}, "structure": {"cell": {"a": 6.758, "c": 18.969}, "sites": [["Cr", "3a", 0, 0, 0], ["V", "9e", 0.5, 0, 0], ["Se", "6c", 0, 0, 0.2522], ["Se", "18h", 0.1662, 0.8338, 0.0816]], "relaxed_in": "r²SCAN+rVV10", "starting_structure": "a calculated one from the Alexandria database"}, "ground_state": {"method": "r²SCAN+rVV10", "program": "dft", "energy_above_hull_meV_per_atom": 35, "band_gap_eV": 0.0, "magnetic_order": "ferrimagnetic", "kind_of_order_is_decided_in_this_method": false}, "notes_on_the_results": {"notes": ["Neither spin has a gap at the Fermi level in HSE06.", "The remaining notes are on the crystal's structure and ground state.", "The magnetic order is undecided, since the lowest states are too close to rank with confidence.", "Against the structure on which the magnetic orders were first compared, the lowest one's relaxation strains the crystal by up to 1.3%."]}, "run_times": {"this_property": ["HSE06 single point with band energies, 2 runs (12 atoms, 4×4×4 k-mesh, bands at 6 k-points, spin-polarised): 1.8 to 2.6 min each on 16 vCPUs (AMD EPYC).", "PBEsol+U single point, 7 runs (12 atoms, 16 k-points, spin-polarised): 8 to 22 s each on 4 vCPUs, summing to 1.8 min.", "PBEsol+U search for the lowest filling of the orbitals (12 atoms, 16 k-points, spin-polarised, light settings): 56 s on 4 vCPUs (AMD EPYC).", "PBEsol+U single point (12 atoms, 16 k-points, spin-polarised): 34 s on 4 vCPUs (Intel Xeon).", "Together these used 83 vCPU-minutes."]}}